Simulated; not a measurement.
{"formula": "Ca3NbO6", "space_group": "P2_1/c", "property": "magnetic moments under pressure", "method": {"name": "r²SCAN, from cells of slightly less and more volume with the shape and atoms relaxed, at 0 K", "program": "dft", "known_error": "In our tests of r²SCAN on three strongly magnetic metals, the net moment's fall with pressure was within 12% of the measured one in two of them, but three times too small in YFe₂, and in 29 crystals whose d ln m/d ln V was 1 or more, another meta-GGA found no magnetic order in half, and typically differed by a factor of two in the rest."}, "notes": ["The remaining notes are on the crystal's structure and ground state.", "r²SCAN can give a metal moments that are too large, or that the real one lacks, and can choose the wrong order."], "caution": "The crystal's structure or ground state is in some doubt; see the notes after the results.", "values": {"log_moment_slope_with_log_volume": 0.24, "hydrostatic_bulk_modulus_GPa": 117}, "structure": {"cell": {"a": 5.61, "b": 5.891, "c": 9.712, "beta": 124.28}, "sites": [["Ca", "2a", 0, 0, 0], ["Ca", "4e", 0.2161, 0.0605, 0.7385], ["Nb", "2d", 0.5, 0, 0.5], ["O", "4e", 0.1607, 0.1816, 0.4445], ["O", "4e", 0.2451, 0.7241, 0.4197], ["O", "4e", 0.4016, 0.0616, 0.2724]], "relaxed_in": "r²SCAN", "starting_structure": "a calculated one from the Materials Project"}, "ground_state": {"method": "r²SCAN", "program": "dft", "energy_above_hull_meV_per_atom": 104, "magnetic_order": "ferromagnetic", "kind_of_order_is_decided_in_this_method": false}, "notes_on_the_results": {"notes": ["With 2% less and more volume (steps of 0.02 in ln V), and the shape and atoms relaxed, in the same magnetic order, the pressure changes by +2.44 and −2.23 GPa, which is a bulk modulus of 117 GPa. Each 1% of volume changes a by 0.28%, b by 0.22% and c by 0.47%, and the angles too.", "The integral of the spin density's size, which is 0.12 μB per atom, changes by −0.47% when squeezed and by +0.48% when stretched, so d ln m/d ln V is 0.24. The net moment doesn't change.", "The remaining notes are on the crystal's structure and ground state.", "The magnetic order is undecided, since the lowest states are too close to rank with confidence.", "The crystal's carriers and moments are those of holes in its anions' p bands. A functional without exact exchange spreads such holes too far, and so can a hybrid on the same symmetric structure. A real crystal would probably trap them, on single anions or in bonds between two, and not be a magnetic metal."]}, "run_times": {"this_property": ["r²SCAN relaxation in a fixed cell, 9 runs (20 atoms, 350 k-points, spin-polarised): from 40 s (2 steps) to 80 s (4 steps) on 16 vCPUs (AMD EPYC), summing to 8.4 min."]}}